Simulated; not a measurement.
{"formula": "SiO2", "space_group": "Cc", "property": "point defect", "of": {"defect": "B on Si's site", "site": ["Si", "4a", 0, 0.1262, 0]}, "method": {"name": "r²SCAN supercell at one k-point, searched from several starting structures in PBEsol, corrected for its size, and set against HSE06's band edges", "program": "VASP 6.6.1, with our DFT code for the band edges and the permittivity, and pydefect 0.10.1 for the correction", "known_error": "Twenty-four acceptors' levels were 0.26 eV from measured ones on average, and mostly too deep, and localised holes were up to 0.8 eV too deep; formation energies were 0.5 eV off for Schottky and Frenkel pairs, nearly all in halides, and a like calculation of neutral oxygen vacancies was 0.8 eV off."}, "notes": ["Charges from +1 to −1 were calculated, in a supercell of 48 atoms whose images lie 9.6 Å apart. There, at one mean-value k-point, away from Γ, VASP relaxed eleven defect structures with PBEsol, and then, with r²SCAN, the best at each charge that the defect held. A relaxation stops, often at its first step in the second functional, once it is predicted to gain under 4 meV more in the first or 8 meV in the second, and that gain is counted. One that runs out of steps may have up to 50 meV left. The size correction (after Kumagai and Oba) uses a static permittivity of 3.7 to 3.9 by axis. Of two sites it is on the one that is lowest at a charge of −1, by 0.08 eV in PBEsol. Its other charges were started only there, and on another site its levels may differ.", "The remaining notes are on the crystal's structure and ground state.", "The gap in r²SCAN is typically 20 to 30% too narrow, by our tests."], "caution": "Some of these results are doubtful; see the notes after them.", "values": {"host_band_gap_eV": 7.5, "stable_charges": [0, -1], "further_charges_may_be_stable": true, "transition_levels": [{"charges": "0/-1", "above_valence_band_eV": 3.16, "below_conduction_band_eV": 4.34, "kind": "hole localised at the defect"}], "formation_energy_with_fermi_level_at_valence_band_top_eV": {"0": 1.53, "-1": 4.68}, "formation_energy_with_fermi_level_in_mid_gap_eV": 0.93, "growth_for_these_energies": {"favours_the_defect": "most", "chemical_potentials_from_elements_at_0_K_eV": {"B": -4.71, "Si": -6.84}, "in_equilibrium_with": ["O₂ gas at 1000 K and 1 bar", "solid B₂O₃ from the Materials Project"]}, "unpaired_electrons": {"0": 1, "-1": 0}, "capture_of_a_carrier": {"charge_before": 0, "captures": "electron", "zero_phonon_line_eV": 4.34, "relaxation_energy_eV": 1.6, "mean_phonon_energy_meV": 100, "huang_rhys_factor": 16.0, "classical_barrier_to_nonradiative_capture_eV": 1.17, "emission_peak_if_radiative_eV": 2.74, "emission_width_at_300_K_eV": 0.96}}, "structure": {"cell": {"a": 5.053, "b": 8.613, "c": 8.282, "beta": 91.94}, "sites": [["Si", "4a", 0, 0.1262, 0], ["Si", "4a", 0.0026, 0.2096, 0.6257], ["O", "4a", 0.2995, 0.1562, 0.0661], ["O", "4a", 0.301, 0.2705, 0.6041], ["O", "4a", 0.4402, 0.4433, 0.0183], ["O", "4a", 0.4624, 0.328, 0.313]], "relaxed_in": "r²SCAN", "starting_structure": "a calculated one from the Materials Project"}, "ground_state": {"method": "r²SCAN", "program": "our DFT code", "energy_above_hull_meV_per_atom": 8, "magnetic_order": "none"}, "notes_on_the_results": {"notes": ["Aligned by the mean electrostatic potential, HSE06's valence-band top lies 0.88 eV below r²SCAN's, and its conduction-band bottom 0.27 eV above r²SCAN's, whose gap is 6.35 eV with the supercell's settings. Unless it is said below, a deep level stays put while those edges move, so its depth changes by that edge's shift.", "At the level (0/−1) the hole is localised on a single O (one with 1 B and 1 Si neighbours). Its energy is taken from the orbital that it empties, in the distorted cell with that orbital filled, since r²SCAN would spread it out, and moves with the valence-band top from r²SCAN to HSE06. It isn't known whether the defect can turn positive, since no starting structure put a second hole into the first one's distortion.", "At a charge of −1, it has 4 O at 1.47 Å, where Si had 4 O at 1.61 Å. At a charge of 0 the defect has the localised hole. 72% of its orbital is on one O, with 16% on another O nearby. The first O's bond to B, of 1.47 Å, lengthens by 0.15 Å, and its bond to Si, of 1.59 Å, lengthens by 0.09 Å. The O moves 0.30 Å relative to those neighbours.", "At a charge of 0 the defect can capture an electron from the conduction-band bottom, which frees 4.34 eV. The atoms then move, by 3.0 amu^½ Å in mass-weighted distance, and give 1.60 eV to phonons, so the emission peaks at 2.74 eV. Of that relaxation, 0.46 eV is the correction for the cell's size, mostly for the ions' polarisation beyond it. The motion and its forces are only those within the cell. By the forces that set off that motion, the phonons' mean energy is 100 meV, and so the Huang–Rhys factor is 16. That makes the band 0.94 eV wide at half its height in the cold, and 0.96 eV at 300 K. The two states' parabolas cross 1.2 eV up, which is the classical barrier to capture without light. Any error in HSE06's gap passes into these energies. Stiff modes rule the phonons' mean energy, so the Huang–Rhys factor is a lower bound. In our tests in GaN, this method's emission peaks were 0.15 to 0.9 eV too low.", "At a charge of +1 at least one starting structure didn't settle, or rearranged the whole cell, and is left out.", "These further numbers aren't settled. A state at a charge of +1 isn't counted, since this method can't put a further, loosely held hole on the same footing as the trapped first one. If it is counted, then by r²SCAN's own states, at +1, 0 and −1, without the trapped one, (+1/0) lies 0.68 eV above the valence-band top.", "By this method a hole also traps itself in the perfect crystal, by 0.68 eV, so no more than the rest of its depth binds it to the defect.", "O₂ is taken as no richer than at 1000 K and 1 bar, and all else is at 0 K. With the Fermi level less than 2.81 eV below the conduction-band bottom its energy is below zero, so it would form until it had pushed the Fermi level back.", "Only the nearest neighbours are listed, so longer bonds may be left out. HSE06 often makes so wide a gap too narrow, by a few tenths of an eV or, in the widest, by over 2 eV, so levels may lie further from one edge or both than is given, and one just inside the true gap may be missed. The edges' error also passes into the formation energies of charged states, and of those with a shallow or localised carrier.", "The remaining notes are on the crystal's structure and ground state.", "The crystal lies 8 meV per atom above another structure of this formula, a measured one (COD 9005017) in space group P3_221."]}, "run_times": {"this_property": ["Our DFT code, r²SCAN single point (12 atoms, 48 k-points): 7 s on 4 vCPUs (AMD EPYC).", "Our DFT code, HSE06 single point with band energies (12 atoms, 30 k-points, bands at 1 k-point): 33 s on 16 vCPUs (AMD EPYC).", "Our DFT code, r²SCAN single point with band energies (12 atoms, 108 k-points, bands at 4 k-points): 13 s on 4 vCPUs (AMD EPYC).", "Our DFT code, r²SCAN DFPT Γ-point phonons, permittivity and Born charges with their ground state (12 atoms, 48 k-points, further k-points of its own for the field's response): 19 s on 16 vCPUs (AMD EPYC).", "pydefect, finite-size charge corrections, 19 runs: 2 to 4 s each on 4 vCPUs, summing to 45 s.", "Its runs, timed or not, include those on the perfect crystal, and any on an element, but not those behind its hull of competing phases."]}}